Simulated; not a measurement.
{"formula": "Cu2O", "space_group": "I4_1/amd", "property": "electric field gradients and quadrupole couplings", "method": {"name": "r²SCAN", "program": "dft", "known_error": "In our tests on 74 crystals, 83 quadrupole couplings of various elements lay typically 10% from the measured ones, and within 25% four times in five, though small ones can be far off."}, "notes": ["The gradients are for atoms at rest. Vzz is the tensor's principal value of largest size. A coupling is the size of eQVzz/h, for the isotope's tabulated quadrupole moment Q (Stone, IAEA, INDC(NDS)-0833, 2021).", "The remaining notes are on the crystal's structure and ground state.", "r²SCAN binds monovalent Cu in oxides too weakly against divalent Cu and the metal, by about 0.1 eV for each Cu atom in our test against measurement. So it makes Cu₂O unstable against CuO and Cu, though the real one is stable.", "r²SCAN puts Cu's and Ag's filled d levels too high, so such a compound's gap is typically 0.8 to 1.5 eV too narrow, and can close."], "caution": "Some of these results are doubtful; see the notes after them.", "structure": {"origin_choice": 2, "cell": {"a": 3.702, "c": 10.151}, "sites": [["Cu", "8e", 0, 0.25, 0.1538], ["O", "4a", 0, 0.75, 0.125]], "relaxed_in": "r²SCAN", "starting_structure": "a calculated one from the Open Quantum Materials Database"}, "values": {"sites": {"Cu": {"Vzz_1e21_V_per_m2": -5.14, "asymmetry": 0.97, "Vzz_axis": "at right angles to c (towards a neighbouring O)", "isotope": "63Cu", "quadrupole_coupling_size_MHz": 27.3, "highest_NQR_line_MHz": 15.7}, "O": {"Vzz_1e21_V_per_m2": -9.17, "asymmetry": 0.0, "isotope": "17O", "quadrupole_coupling_size_MHz": 5.67, "highest_NQR_line_MHz": 1.7}}}, "ground_state": {"method": "r²SCAN", "program": "dft", "energy_above_hull_meV_per_atom": 126, "magnetic_order": "none"}, "notes_on_the_results": {"notes": ["By Löwdin's projections, Cu's d orbitals hold 9.67 electrons, and dxy + dx²−y² − (dxz + dyz)/2 − dz² is +0.25, with z along the axis of Vzz. These counts move charge from anions to cations, so they compare only between sites with like neighbours, and to about 0.03 electron. A positive imbalance makes Vzz more positive, but uneven p orbitals, which aren't counted, often outweigh it.", "Where the asymmetry is near 1, Vzz's sign and axis say little.", "The remaining notes are on the crystal's structure and ground state.", "The crystal's relaxation began in space group P4_32_12 with 12 atoms in the primitive cell, and ended within 0.03 Å of the higher symmetry of space group I4_1/amd.", "Another structure of this formula, a measured one (COD 9007497) in space group Pn-3m, lies 100 meV per atom below the crystal."]}, "run_times": {"this_property": ["r²SCAN single point with electric field gradients (6 atoms, 576 k-points): 5 s on 4 vCPUs (AMD EPYC).", "r²SCAN single point (6 atoms, 576 k-points): 9 s on 4 vCPUs (AMD EPYC).", "Together these used 56 vCPU-seconds."]}}